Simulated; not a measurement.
{"formula": "Pb2GdTaO6", "space_group": "C2/m", "property": "refractive index and optical absorption", "method": {"name": "r²SCAN by independent particles, moved to HSE06's gap, without excitons, local fields, phonons or spin–orbit coupling", "program": "dft", "known_error": "We have no test on magnets, and in our tests on 54 other crystals with direct gaps over 1.2 eV, it missed the refractive index measured below the gap by 3% on average."}, "notes": ["In a magnet one shift for all transitions is crude, and those within an ion's own shell, which colour many such crystals, are missing. If p, d or f levels of Pb form a band edge, spin–orbit coupling mixes them, which can shrink the spread between polarisations. r²SCAN misplaces the f levels of Gd, so the transitions from or to them are unreliable.", "Spin–orbit coupling, which is left out, narrows the band gap by an estimated 0.29 eV, and may move the onsets by as much.", "The onsets share the error of HSE06's gap. In our tests on 25 oxides of early transition metals to which it gave 2 to 4 eV, HSE06 missed the measured gap, mostly an edge of absorption, by 0.4 eV on average, and was usually too wide.", "Coordinates of k are in the reciprocal axes of the conventional cell.", "The remaining notes are on the crystal's structure and ground state.", "The gap in r²SCAN is typically 20 to 30% too narrow, by our tests.", "With spin–orbit coupling a gap in r²SCAN is usually too narrow, so it needn't be nearer the real one than the gap without.", "r²SCAN can choose the wrong magnetic order, or give one to a crystal that really has none."], "caution": "The crystal's structure or ground state is in some doubt; see the notes after the results.", "structure": {"cell": {"a": 10.061, "b": 5.882, "c": 6.027, "beta": 124.7}, "sites": [["Pb", "4i", 0.2446, 0, 0.716], ["Gd", "2a", 0, 0, 0], ["Ta", "2d", 0, 0.5, 0.5], ["O", "4i", 0.2714, 0, 0.187], ["O", "8j", 0.0557, 0.2607, 0.3273]], "relaxed_in": "r²SCAN", "starting_structure": "a calculated one from the Open Quantum Materials Database"}, "values": {"refractive_index_at_long_wavelengths": 2.35, "electronic_permittivity": 5.53, "refractive_index_at_589_nm": 2.45, "refractive_index_at_589_nm_by_polarisation": {"along b": 2.42, "at 16° from c": 2.43, "at 19° from a": 2.49}, "birefringence_at_long_wavelengths": 0.047, "birefringence_at_589_nm": 0.062, "abbe_number": 19, "onset_of_direct_absorption_at_1_per_μm_eV": 3.28, "onset_above_band_gap_eV": 0.31, "onset_of_direct_absorption_at_10_per_μm_eV": 4.37, "direct_absorption_at_589_nm_per_μm": 0, "efficiency_of_an_ideal_solar_cell_0.5_μm_thick_by_direct_absorption_percent": 2.0}, "ground_state": {"method": "r²SCAN", "program": "dft", "energy_above_hull_meV_per_atom": 69, "magnetic_order": "ferromagnetic", "kind_of_order_is_decided_in_this_method": false}, "notes_on_the_results": {"notes": ["Every transition is moved up by 0.63 eV, which makes the least direct gap 3.17 eV, as in HSE06. The band gap in HSE06 is 2.96 eV, and without phonons nothing is absorbed between the two.", "The transition across r²SCAN's least direct gap, at the zone-boundary point k = (1, 0, 0), is allowed: its Kane energy 2|p|²/m is 3.70 eV, as a mean over polarisations. That is summed over the 2 transitions within about 0.03 eV of the lowest.", "Some polarisation reaches 1 per μm at 3.19 eV, and at 4.04 eV all of them do, a spread of 0.86 eV. The first polarisation lies nearly perpendicular to the bc plane and the last along b, 90° apart.", "Up to 10 eV, the mean ε₂, smoothed by 0.1 eV, has a peak of 9.4 at 6.2 eV.", "Sunlight (AM1.5G) offers 2.1 mA/cm² above the band gap of 2.96 eV, of which a film 500 nm thick on a mirror, with no reflection at its front, absorbs 0.8 by direct transitions. With only the radiative loss of a perfect absorber with that gap, a film's efficiency would be 2.0%.", "The remaining notes are on the crystal's structure and ground state.", "The magnetic order is undecided, since the lowest states are too close to rank with confidence."]}, "run_times": {"this_property": ["HSE06 single point with band energies (10 atoms, 48 k-points, bands at 3 k-points, spin-polarised): 17 s on 16 vCPUs (Intel Xeon).", "r²SCAN single point with independent-particle optics (10 atoms, 294 k-points, 100 bands, k·p interpolation between the k-points, spin-polarised): 32 s on 16 vCPUs (Intel Xeon).", "r²SCAN single point with independent-particle optics (10 atoms, 294 k-points, 1 k-point for the optics, 34 empty bands, spin-polarised): 37 s on 16 vCPUs (Intel Xeon).", "Together these used 23 vCPU-minutes."]}}